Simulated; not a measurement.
{"formula": "AgGeSbO5", "space_group": "C2/c", "property": "lattice thermal conductivity", "of": {"temperature_K": 600}, "method": {"name": "the phonons' Boltzmann equation with three-phonon, four-phonon and isotope scattering, and wave-like tunnelling between branches, on forces from r²SCAN", "program": "The DFT code, phono3py 4.13 and FourPhonon 1.3, with our own scripts for the force constants", "known_error": "In our test of r²SCAN near 300 K on 7 crystals with such strongly damped phonons, it was typically a factor of 1.4 from the measured value, and mostly too low."}, "notes": ["The crystal is taken as perfectly ordered, and any mixing of its elements on one kind of site, as in a solid solution, would usually lower the conductivity, and greatly if their masses differ widely.", "The conductivity is a mean over directions, for the perfect lattice as it is at 0 K, whether or not that survives to this temperature.", "The force constants were fitted to the forces in 86 randomly displaced supercells, with Born charges found by perturbation theory with r²SCAN.", "The strongest bonds set the cubic forces' share, which says little of a loosely held atom.", "The carriers' medians are weighted by the heat that each mode carries, and that of the free path needn't be the product of the other two. These medians follow whichever modes still carry the heat, so more scattering can raise them.", "Branches are counted from the lowest at each wavevector.", "The phonons' mesh has 490 wavevectors, and a listed mode's share of the heat is that of all its equivalent wavevectors together. The modes nearest Γ also stand for the longer waves that the mesh misses, so their shares, and those of the lowest frequencies, depend on the mesh. The four-phonon rates are sampled at random, so the lifetime and share of a mode that is scattered mostly that way can be far off.", "Tunnelling between branches is in the conductivity, and is left out of the shares of the heat and of the medians.", "Wavevectors q are in the reciprocal axes of the conventional cell.", "The values leave out spin–orbit coupling.", "The remaining notes are on the crystal's structure and ground state.", "r²SCAN puts Cu's and Ag's filled d levels too high, so such a compound's gap is typically 0.8 to 1.5 eV too narrow, and can close."], "caution": "Some of these results are doubtful; see the notes after them.", "values": {"conductivity_W_per_m_K": 1.6, "conductivity_by_axis_W_per_m_K": {"a": 1.8, "b": 1.4, "c": 1.5}, "principal_conductivities_W_per_m_K": [1.4, 1.4, 2.0], "isotopically_pure_conductivity_W_per_m_K": 1.6, "conductivity_in_100_nm_grains_W_per_m_K": 1.5, "conductivity_by_axis_within_one_100_nm_grain_W_per_m_K": {"a": 1.7, "b": 1.3, "c": 1.4}, "frequency_below_which_heat_is_carried_in_100_nm_grains_cm-1": {"50%": 92, "90%": 408}, "percent_of_heat_by_the_lowest_three_branches_in_100_nm_grains": 31, "lattice_thermal_diffusivity_mm2_per_s": 0.54, "isochoric_heat_capacity_MJ_per_m3_K": 2.99, "heat_carriers": {"median_free_path_nm": 2.3, "median_speed_km_per_s": 2.0, "median_lifetime_ps": 1.1, "percent_of_heat_capacity_that_carries_half_the_heat": 2.8}, "frequency_below_which_heat_is_carried_cm-1": {"50%": 84, "90%": 385}, "percent_of_heat_by_frequency_cm-1": {"0 to 100": 57, "100 to 200": 19, "200 to 300": 10, "300 to 400": 5, "400 to 500": 4, "500 to 600": 1, "over 600": 5}, "percent_of_heat_by_branch": {"1": 11, "2": 11, "3": 13, "4": 11, "5": 8, "6": 5, "7 to 48": 42}, "modes_that_carry_the_most_heat": [{"branch": 2, "at": "q = (0, 0, 1/7)", "equivalent_wavevectors": 2, "frequency_cm-1": 26, "speed_km_per_s": 3.9, "lifetime_ps": 16, "percent_of_heat": 3.3}, {"branch": 4, "at": "q = (0, 1/5, 0)", "equivalent_wavevectors": 2, "frequency_cm-1": 46, "speed_km_per_s": 6.1, "lifetime_ps": 5.6, "percent_of_heat": 3.2}, {"branch": 1, "at": "q = (0, 0, 1/7)", "equivalent_wavevectors": 2, "frequency_cm-1": 15, "speed_km_per_s": 2.6, "lifetime_ps": 24, "percent_of_heat": 2.3}, {"branch": 5, "at": "q = (1/7, 1/5, 0)", "equivalent_wavevectors": 4, "frequency_cm-1": 61, "speed_km_per_s": 5.0, "lifetime_ps": 3.2, "percent_of_heat": 2.0}, {"branch": 1, "at": "q = (1/7, 0, −1/7)", "equivalent_wavevectors": 2, "frequency_cm-1": 16, "speed_km_per_s": 2.2, "lifetime_ps": 25, "percent_of_heat": 1.9}, {"branch": 2, "at": "q = (1/7, 0, −1/7)", "equivalent_wavevectors": 2, "frequency_cm-1": 26, "speed_km_per_s": 4.5, "lifetime_ps": 6.0, "percent_of_heat": 1.8}, {"branch": 2, "at": "q = (0, 1/5, 1/7)", "equivalent_wavevectors": 4, "frequency_cm-1": 32, "speed_km_per_s": 2.5, "lifetime_ps": 8.1, "percent_of_heat": 1.3}, {"branch": 1, "at": "q = (1/7, 0, 0)", "equivalent_wavevectors": 2, "frequency_cm-1": 17, "speed_km_per_s": 2.0, "lifetime_ps": 23, "percent_of_heat": 1.3}], "heat_capacity_weighted_anharmonic_linewidth_percent_of_frequency": 6.5, "cubic_forces_at_classical_thermal_displacements_percent_of_harmonic": 22, "four_phonon_percent_of_heat_carrying_phonons_scattering": 28, "tunnelling_percent_of_conductivity": 37}, "structure": {"cell": {"a": 6.84, "b": 8.999, "c": 7.301, "beta": 115.1}, "sites": [["Ag", "4e", 0, 0.3361, 0.25], ["Ge", "4e", 0, 0.6876, 0.25], ["Sb", "4a", 0, 0, 0], ["O", "4e", 0, 0.0754, 0.25], ["O", "8f", 0.1061, 0.2003, 0.6164], ["O", "8f", 0.1964, 0.4319, 0.9195]], "relaxed_in": "r²SCAN", "starting_structure": "a calculated one from the Alexandria database"}, "ground_state": {"method": "r²SCAN", "program": "dft", "energy_above_hull_meV_per_atom": 17, "magnetic_order": "none"}, "notes_on_the_results": {"notes": ["The direction of the lowest principal value lies along b.", "The conductivity would be 35% higher without four-phonon scattering, and unchanged in the relaxation-time approximation.", "Our own correction for the longest sound waves, which phono3py's mesh samples poorly, gives 6% of the conductivity.", "The grains' walls are taken to scatter every phonon. The conductivity in grains includes 0.60 W/(m K) of tunnelling, which was calculated again with the walls' scattering added to the modes' widths. The values by axis within one grain include tunnelling.", "Tunnelling isn't calculated again for the mean values without four-phonon scattering and with one isotope of each element, but is held at 0.60 W/(m K).", "By the fitted force constants, the lowest optical mode at Γ is 40 cm⁻¹, moving the atoms mostly along c, with 97% of its kinetic energy on Ag; and the lowest mode of the waves that double the cell, at q = (1/2, 1/2, 0), is 31 cm⁻¹, moving the atoms mostly along c, with 82% of its kinetic energy on Ag. Under 40 cm⁻¹ the fit can be off by tens of cm⁻¹, and can hide a weak instability. A mode can be low because its atoms are heavy, so these shares needn't show which atom is held most loosely.", "At 600 K its phonons are strongly damped. Heat then also shifts their frequencies, which is left out, and can change the value by a third or more.", "A separate calculation of its harmonic spectrum, by frozen waves, found no imaginary mode at its own wavevectors."]}, "run_times": {"this_property": ["Drawing of randomly displaced supercells: 1 s on 4 vCPUs (AMD EPYC).", "r²SCAN single point, 88 runs: from 7 s (48 atoms, 12 k-points) to 32 s (80 atoms, 12 k-points) on 16 vCPUs (AMD EPYC), summing to 22 min.", "r²SCAN single point, 2 runs (48 atoms, 9 k-points): 19 to 21 s each on 4 vCPUs (AMD EPYC).", "r²SCAN DFPT permittivity and Born charges with their ground state (16 atoms, 120 k-points, further k-points of its own for the field's response): 89 s on 16 vCPUs (AMD EPYC).", "phono3py and FourPhonon, phonon Boltzmann transport with three-phonon scattering and randomly sampled four-phonon processes, after a fit of force constants to given forces (16 atoms, 490 three-phonon q-points): 13 min on 16 vCPUs (Intel Xeon).", "Together these used 9.7 vCPU-hours."]}}